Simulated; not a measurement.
{"formula": "C9H5N3S", "space_group": "P-1", "property": "band gap", "method": {"name": "HSE06, without phonons or spin–orbit coupling, but for the values that name the coupling", "program": "dft", "known_error": ""}, "notes": ["Coordinates of k are in the reciprocal axes of the conventional cell."], "structure": {"cell": {"a": 6.747, "b": 7.408, "c": 8.592, "alpha": 102.68, "beta": 100.8, "gamma": 107.22}, "sites": [["C", "2i", 0.0162, 0.4976, 0.1975], ["C", "2i", 0.0321, 0.9189, 0.7072], ["C", "2i", 0.054, 0.722, 0.4565], ["C", "2i", 0.1491, 0.6385, 0.3413], ["C", "2i", 0.1645, 0.8653, 0.6115], ["C", "2i", 0.1742, 0.3444, 0.582], ["C", "2i", 0.293, 0.4907, 0.7343], ["C", "2i", 0.3865, 0.9651, 0.6924], ["C", "2i", 0.4193, 0.0899, 0.8453], ["H", "2i", 0.084, 0.4291, 0.1063], ["H", "2i", 0.3231, 0.6807, 0.3684], ["H", "2i", 0.4683, 0.5449, 0.7634], ["H", "2i", 0.4291, 0.8145, 0.0649], ["H", "2i", 0.5171, 0.9429, 0.6441], ["N", "2i", 0.1845, 0.1483, 0.3368], ["N", "2i", 0.2024, 0.5671, 0.8414], ["N", "2i", 0.2878, 0.2778, 0.4808], ["S", "2i", 0.1845, 0.089, 0.8965]], "relaxed_in": "r²SCAN+rVV10", "starting_structure": "a measured one from the Crystallography Open Database"}, "values": {"band_gap_eV": 3.23, "gap_type": "indirect", "valence_top_at": "zone-boundary point k = (0, 0.5, 0)", "conduction_bottom_at": "zone-boundary point k = (−0.5, 0.5, 0.5)", "least_direct_gap_eV": 3.33, "least_direct_gap_at": "zone-boundary point k = (0, 0.5, 0)", "band_gap_with_spin_orbit_eV": 3.23}, "ground_state": {"method": "r²SCAN+rVV10", "program": "dft", "energy_above_hull_meV_per_atom": 299, "band_gap_eV": 2.49, "magnetic_order": "none"}, "notes_on_the_results": {"notes": ["Spin–orbit coupling doesn't change the gap in r²SCAN on this structure, and so is taken not to change HSE06's.", "The remaining notes are on the crystal's structure and ground state.", "Its volume ends 6% smaller than in the measured structure from which it began. The calculation leaves out thermal and zero-point expansion."]}, "run_times": {"this_property": ["HSE06 single point with band energies (36 atoms, 36 k-points, bands at 7 k-points): 31 s on 32 vCPUs (AMD EPYC).", "r²SCAN single point, 2 runs (36 atoms): 9 s (36 k-points) and 16 s (120 k-points) on 16 vCPUs (Intel Xeon).", "r²SCAN single point with band energies, 2 runs (36 atoms, 36 k-points): 12 s (bands at 104 k-points) and 13 s (bands at 53 k-points) on 16 vCPUs (Intel Xeon).", "r²SCAN+SOC single point with band energies (36 atoms, 36 k-points, with a search for the band edges over many further k-points): 20 s on 16 vCPUs (Intel Xeon).", "Together these used 35 vCPU-minutes.", "Of these, the runs added for a study of the band edges with spin–orbit coupling (methods run: r²SCAN, r²SCAN+SOC) used 19 vCPU-minutes.", "A calculation may also rest on runs that weren't added for it."]}}